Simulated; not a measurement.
{"formula": "Fe3Ir", "space_group": "Fm-3m", "property": "magnetic moments under pressure", "method": {"name": "r²SCAN, from cells of slightly less and more volume with the shape and atoms relaxed, at 0 K", "program": "dft", "known_error": "In our tests of r²SCAN on three strongly magnetic metals, the net moment's fall with pressure was within 12% of the measured one in two of them, but three times too small in YFe₂, and in 29 crystals whose d ln m/d ln V was 1 or more, another meta-GGA found no magnetic order in half, and typically differed by a factor of two in the rest."}, "notes": ["The values leave out spin–orbit coupling.", "The remaining notes are on the crystal's structure and ground state.", "r²SCAN puts the magnetic metals Cr, Fe and Co too low in energy beside many of their compounds, so one that has been made can seem unstable, most of all where that element is among its competing phases.", "The magnetic orders were compared without spin–orbit coupling, which is strong on Ir, and can change which is lowest.", "r²SCAN can give a metal moments that are too large, or that the real one lacks, and can choose the wrong order."], "structure": {"cell": {"a": 5.882}, "sites": [["Fe", "4a", 0, 0, 0], ["Fe", "8c", 0.25, 0.25, 0.25], ["Ir", "4b", 0.5, 0.5, 0.5]], "relaxed_in": "r²SCAN", "starting_structure": "a calculated one from the Alexandria database"}, "values": {"log_moment_slope_with_log_volume": 0.37, "hydrostatic_bulk_modulus_GPa": 222}, "ground_state": {"method": "r²SCAN", "program": "dft", "energy_above_hull_meV_per_atom": 7, "magnetic_order": "ferromagnetic"}, "notes_on_the_results": {"notes": ["With 2% less and more volume (steps of 0.02 in ln V), and the shape and atoms relaxed, in the same magnetic order, the pressure changes by +4.64 and −4.22 GPa, which is a bulk modulus of 222 GPa.", "The integral of the spin density's size, which is 2.60 μB per atom, changes by −0.75% when squeezed and by +0.75% when stretched, so d ln m/d ln V is 0.37. The net moment changes by −0.044 and +0.043 μB per formula unit.", "The remaining notes are on the crystal's structure and ground state.", "The crystal lies 7 meV per atom above another structure of this formula, one built by analogy with a form of Fe₃Co, in space group P4/mmm."]}, "run_times": {"this_property": ["r²SCAN relaxation in a fixed cell, 3 runs (4 atoms, 16×16×16 k-mesh, spin-polarised, 1 step): 6 to 11 s each on 16 vCPUs (AMD EPYC), summing to 24 s."]}}